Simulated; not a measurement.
{"formula": "Y6Ge2As3Te", "space_group": "C2/m", "property": "electric field gradients and quadrupole couplings", "method": {"name": "r²SCAN+rVV10", "program": "dft", "known_error": "In our tests on 74 crystals, 83 quadrupole couplings of various elements lay typically 10% from the measured ones, and within 25% four times in five, though small ones can be far off."}, "notes": ["The gradients are for atoms at rest. Vzz is the tensor's principal value of largest size. A coupling is the size of eQVzz/h, for the isotope's tabulated quadrupole moment Q (Stone, IAEA, INDC(NDS)-0833, 2021). A site's number counts its element's sites in the structure's order.", "Spin–orbit coupling is left out, which can move the gradients at and beside Te. In our tests it moved some heavy elements' by next to nothing, and Bi's in Bi₂Se₃ by over half."], "caution": "Some of these results are doubtful; see the notes after them.", "structure": {"cell": {"a": 18.191, "b": 4.094, "c": 8.441, "beta": 103.71}, "sites": [["Y", "4i", 0.1674, 0, 0.0871], ["Y", "4i", 0.1733, 0, 0.5865], ["Y", "4i", 0.4982, 0, 0.2311], ["Ge", "4i", 0.3333, 0, 0.1665], ["As", "2a", 0, 0, 0], ["As", "4i", 0.3367, 0, 0.6657], ["Te", "2c", 0, 0, 0.5]], "relaxed_in": "r²SCAN+rVV10", "starting_structure": "a calculated one from the Alexandria database"}, "values": {"sites": {"Y1": {"Vzz_1e21_V_per_m2": 0.54, "asymmetry": 0.23}, "Y2": {"Vzz_1e21_V_per_m2": 2.43, "asymmetry": 0.31}, "Y3": {"Vzz_1e21_V_per_m2": -3.07, "asymmetry": 0.04}, "Ge": {"Vzz_1e21_V_per_m2": 7.45, "asymmetry": 0.4, "isotope": "73Ge", "quadrupole_coupling_size_MHz": 35.3, "highest_NQR_line_MHz": 5.81}, "As1": {"Vzz_1e21_V_per_m2": 2.36, "asymmetry": 0.45, "Vzz_axis": "towards a neighbouring Y", "isotope": "75As", "quadrupole_coupling_size_MHz": 17.7, "highest_NQR_line_MHz": 9.16}, "As2": {"Vzz_1e21_V_per_m2": -0.78, "asymmetry": 0.36, "Vzz_axis": "along a (towards a neighbouring Y)", "isotope": "75As", "quadrupole_coupling_size_MHz": 5.86, "highest_NQR_line_MHz": 2.99}, "Te": {"Vzz_1e21_V_per_m2": 2.35, "asymmetry": 0.33}}}, "ground_state": {"method": "r²SCAN+rVV10", "program": "dft", "energy_above_hull_meV_per_atom": 62, "magnetic_order": "none"}, "notes_on_the_results": {"notes": ["At As2, a coarser mesh of k-points changes the gradient by 14%.", "By Löwdin's projections, As1's p orbital along the axis of Vzz holds 1.35 electrons, and the two across it 1.36 each on average; As2's p orbital along the axis of Vzz holds 1.36 electrons, and the two across it 1.35 each on average. These counts move charge from anions to cations, so they compare only between sites with like neighbours, and to about 0.03 electron. In our tests an imbalance of under 0.2 electron followed the gradient poorly.", "At Y1, Y2, Y3, Ge and Te, a coarser mesh of k-points may change the gradient by up to a quarter, or by 0.04 × 10²¹ V/m² where it is small."]}, "run_times": {"this_property": ["r²SCAN+rVV10 single point with electric field gradients, 2 runs (12 atoms): 14 s (288 k-points) and 22 s (648 k-points) on 16 vCPUs (AMD EPYC).", "r²SCAN+rVV10 single point (12 atoms, 288 k-points): 20 s on 16 vCPUs (AMD EPYC).", "Together these used 15 vCPU-minutes."]}}